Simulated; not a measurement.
{"material": "amorphous Al₈₂Ti₁₃Ta₅ oxide", "nominal_atomic_percent": {"Al": 31.36, "O": 61.76, "Ta": 1.91, "Ti": 4.97}, "how_its_cells_were_made": "The learned potential PET-MAD-S 1.6 cooled 6 melts of about 102 atoms (starting temperature 2900 to 3200 K) at 65 to 71 K/ps, with its pressure corrected to DFT's, to 45% of their starting temperature, and then to 300 K in a few ps. VASP, in r²SCAN+rVV10 without spin, then relaxed each glass's atoms and volume at 0 K. Springs kept the hot anions from pairing. So fast a quench leaves more disorder than a real glass has, and the composition may really crystallise or unmix.", "cells": 6, "density": {"method": "The volume that VASP's r²SCAN+rVV10 gave after the learned potential's quench.", "known_error": "It was 4% from the measured density (root mean square) in 45 oxide glasses and dense films.", "g_per_cm3": 3.71}, "thermal_conductivity": {"method": "Calculated by the harmonic theory of Allen and Feldman, in r²SCAN+rVV10 without spin, by our plane-wave PAW DFT code. That relaxed each cell's atoms again at its volume, to 0.003 eV/Å, and found its force constants by perturbation theory, at 500 eV and Γ. They were interpolated to 4×4×4 wavevectors, with the long-ranged forces of the Born charges. A mode's diffusivity sums its couplings to the others by the heat flux, and we gave that sum's delta function a Gaussian's standard deviation of 1.4 to 1.5 meV, which is four spacings of the lower half of the modes. The modes have Bose–Einstein statistics, and the structure is frozen at every temperature. Anharmonicity, the long free paths of sound waves, any electrons' heat and a film's interfaces are left out.", "known_error": "It usually reads low, and it failed its check on films. For about 55 bulk oxide glasses at room temperature, it gave a median 0.8 of the measured value, and 0.65 to 1.1 for eight in ten. About a quarter of those were measured as diffusivities, which we multiplied by our own heat capacities. For 19 oxide and nitride films the median was 0.8 too, but that range was 0.5 to 1.6, and it predicted the changes between one laboratory's films no better than assuming none. In–Zn and In–Ga–Zn oxides read 0.45 to 0.75, and no oxide of Hf or Zr could be checked. Other temperatures are nearly unchecked, and the cold values can be much lower still, as Si₃N₄'s was at 100 K.", "numerical_tests": "In tests on three to fourteen oxide cells each, other k-points, a higher cutoff or HSE06 moved the value at 300 K by under 2%. Twice the atoms moved Al₂O₃'s by 2%, and SiO₂'s by −1 ± 8%. VASP's force constants, with our own sum, agreed within 3% in two cells.", "cautions": ["Some of these results are doubtful; see the notes after them."], "at_300_k_w_per_m_k": 1.36, "its_standard_error_over_the_cells": 0.02, "by_cell_at_300_k_w_per_m_k": {"1": 1.36, "2": 1.33, "3": 1.39, "4": 1.45, "5": 1.34, "6": 1.28}, "thermal_diffusivity_at_300_k_mm2_per_s": 0.54, "by_temperature_w_per_m_k": {"100 K": 0.502, "150 K": 0.808, "200 K": 1.05, "250 K": 1.23, "300 K": 1.36, "400 K": 1.53, "500 K": 1.63, "600 K": 1.69}, "notes_on_the_results": {"cautions": ["In cell 4, halving or doubling the Gaussian changes the value at 100 K by 11%."]}}, "minimum_thermal_conductivity": {"method": "Cahill and Pohl's formula, for comparison, with the speeds of sound from Voigt's averages of VASP's r²SCAN+rVV10 elastic constants. For those a learned potential proposed how the ions follow a strain.", "known_error": "For about 75 oxides and nitrides, the value at 300 K was a median 1.0 times the measured one, and 0.7 to 1.6 for eight in ten. Such cells' Young's moduli average about a fifth under the measured ones, so the speeds are probably a tenth low.", "longitudinal_and_transverse_speeds_km_per_s": [7.42, 4.04], "at_300_k_w_per_m_k": 1.4, "at_high_temperature_w_per_m_k": 1.8}, "thermodynamics": {"method": "Our harmonic sums over the same r²SCAN+rVV10 modes of our DFT code, at constant volume.", "known_error": "They weren't checked against measurements. They leave out anharmonicity, expansion, the glass transition and the configurational entropy.", "heat_capacity_j_per_g_k": {"100 K": 0.198, "150 K": 0.35, "200 K": 0.483, "250 K": 0.593, "300 K": 0.678, "400 K": 0.795, "500 K": 0.865, "600 K": 0.909}, "vibrational_entropy_at_300_k_j_per_k_and_mole_of_atoms": 13.8, "zero_point_energy_mev_per_atom": 87.7}, "vibrations": {"method": "Our sums over the same harmonic r²SCAN+rVV10 modes and Allen–Feldman diffusivities of our DFT code, with the cells pooled. A participation ratio is 1 where all atoms share a mode's energy equally.", "known_error": "They weren't checked against measurements. In four cells of various glasses, VASP's wavenumbers agreed within about 5 cm⁻¹ (root mean square). So small a cell describes the lowest band poorly, and overstates a localised mode's participation ratio.", "columns": ["per cent of the modes", "their mean diffusivity in mm²/s", "per cent of the conductivity at 300 K", "their mean participation ratio at Γ", "per cent of the infrared intensity at Γ, by the Born charges of every cell"], "by_wavenumber_per_cm": {"0 to 100": [2.8, 1.049, 8.2, 0.19, 0.4], "100 to 200": [10.9, 0.668, 19.5, 0.42, 2.5], "200 to 300": [14.8, 0.62, 22.8, 0.49, 5.4], "300 to 400": [14.8, 0.561, 18.6, 0.49, 11.2], "400 to 500": [13.0, 0.501, 12.6, 0.47, 15.3], "500 to 600": [12.4, 0.424, 8.6, 0.44, 19.4], "600 to 700": [11.2, 0.315, 4.7, 0.37, 19.4], "700 to 800": [9.2, 0.279, 2.7, 0.28, 15.3], "800 to 900": [7.3, 0.275, 1.7, 0.22, 7.3], "900 to 1000": [3.1, 0.228, 0.5, 0.11, 3.1], "1000 to 1100": [0.5, 0.097, 0.0, 0.02, 0.8]}}, "dielectric_response": {"method": "Perturbation theory in r²SCAN+rVV10 by our DFT code, on a shifted 2×2×2 mesh, with the ions' part from the harmonic modes at Γ. One soft mode can dominate that part in a cell, so these are medians over every cell.", "known_error": "These weren't themselves checked against measurements. In 356 oxide cells both constants were a median 2% above those of a method in VASP, whose static constant erred by about 25% against measured oxides. That one was 1.6 to 1.8 times too high for five of nine films with much La or Zr, and only 0.4 to 0.6 of the four highest measured constants, those of Nb₂O₅, SrTa₂O₆, LaLuO₃ and a bismuth borate.", "electronic_dielectric_constant": 3.24, "static_dielectric_constant": 10.8, "mean_born_charges_e": {"Al": 2.91, "O": -1.98, "Ta": 5.26, "Ti": 4.24}}, "run_times": ["r²SCAN+rVV10 relaxation, perturbation theory with a field and Allen–Feldman sums in our DFT code, 6 runs (102 atoms): 349 to 418 s each on 16 vCPUs (AMD EPYC)."]}